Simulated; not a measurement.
{"formula": "UO3", "space_group": "P2_12_12_1", "property": "lattice thermal conductivity", "of": {"temperature_K": 300}, "method": {"name": "the phonons' Boltzmann equation with three-phonon, four-phonon and isotope scattering, and wave-like tunnelling between branches, on forces from r²SCAN", "program": "The DFT code, phono3py 4.13 and FourPhonon 1.3, with our own scripts for the force constants", "known_error": "In our test of r²SCAN near 300 K on 44 crystals that are bonded in three dimensions, it lay typically 13% above single crystals' measured values and 50% above polycrystals', and one in ten was off by a factor of 2."}, "notes": ["The conductivity is a mean over directions, for the perfect lattice as it is at 0 K, whether or not that survives to this temperature.", "The force constants were fitted to the forces in 86 randomly displaced supercells, with Born charges found by perturbation theory with r²SCAN.", "The strongest bonds set the cubic forces' share, which says little of a loosely held atom.", "The carriers' medians are weighted by the heat that each mode carries, and that of the free path needn't be the product of the other two. These medians follow whichever modes still carry the heat, so more scattering can raise them.", "Branches are counted from the lowest at each wavevector.", "The phonons' mesh has 405 wavevectors, and a listed mode's share of the heat is that of all its equivalent wavevectors together. The modes nearest Γ also stand for the longer waves that the mesh misses, so their shares, and those of the lowest frequencies, depend on the mesh.", "Tunnelling between branches is in the conductivity, and is left out of the shares of the heat and of the medians.", "Wavevectors q are in the reciprocal axes of the conventional cell.", "The vibrations are calculated without spin–orbit coupling, which can shift them with such heavy atoms.", "The remaining notes are on the crystal's structure and ground state.", "The measured crystal that matches it was made under high pressure, and may be only metastable at normal pressure.", "A real form can lie above another if it is made at high pressure or temperature. DFT can also misrank two forms, as r²SCAN puts rutile above anatase, and hcp Co above bcc.", "Where empty 5f levels set the gap, that in r²SCAN can be far narrower than a hybrid functional's, and we haven't tested it against measurement.", "With spin–orbit coupling a gap in r²SCAN is usually too narrow, so it needn't be nearer the real one than the gap without."], "caution": "The crystal's structure or ground state is in some doubt; see the notes after the results.", "values": {"conductivity_W_per_m_K": 3.5, "conductivity_by_axis_W_per_m_K": {"a": 3.8, "b": 4.0, "c": 2.7}, "isotopically_pure_conductivity_W_per_m_K": 3.5, "conductivity_in_100_nm_grains_W_per_m_K": 2.7, "conductivity_by_axis_within_one_100_nm_grain_W_per_m_K": {"a": 2.9, "b": 3.1, "c": 2.2}, "frequency_below_which_heat_is_carried_in_100_nm_grains_cm-1": {"50%": 60, "90%": 331}, "percent_of_heat_by_the_lowest_three_branches_in_100_nm_grains": 60, "lattice_thermal_diffusivity_mm2_per_s": 1.4, "isochoric_heat_capacity_MJ_per_m3_K": 2.44, "heat_carriers": {"median_free_path_nm": 18, "median_speed_km_per_s": 2.0, "median_lifetime_ps": 7.8, "percent_of_heat_capacity_that_carries_half_the_heat": 1.4}, "frequency_below_which_heat_is_carried_cm-1": {"50%": 51, "90%": 266}, "percent_of_heat_by_frequency_cm-1": {"0 to 100": 79, "100 to 200": 9, "200 to 300": 4, "300 to 400": 2, "400 to 500": 1, "500 to 600": 1, "over 600": 5}, "percent_of_heat_by_branch": {"1": 26, "2": 24, "3": 19, "4": 4, "5": 4, "6": 2, "7 to 48": 21}, "modes_that_carry_the_most_heat": [{"branch": 3, "at": "q = (0, 1/9, 0)", "equivalent_wavevectors": 2, "frequency_cm-1": 27, "speed_km_per_s": 4.0, "lifetime_ps": 41, "percent_of_heat": 3.0}, {"branch": 1, "at": "q = (1/9, 1/9, 0)", "equivalent_wavevectors": 4, "frequency_cm-1": 20, "speed_km_per_s": 2.2, "lifetime_ps": 54, "percent_of_heat": 2.3}, {"branch": 3, "at": "q = (1/9, 0, 0)", "equivalent_wavevectors": 2, "frequency_cm-1": 30, "speed_km_per_s": 4.2, "lifetime_ps": 26, "percent_of_heat": 2.3}, {"branch": 1, "at": "q = (1/9, 1/9, 1/5)", "equivalent_wavevectors": 8, "frequency_cm-1": 27, "speed_km_per_s": 2.0, "lifetime_ps": 31, "percent_of_heat": 2.1}, {"branch": 1, "at": "q = (0, 1/9, 1/5)", "equivalent_wavevectors": 4, "frequency_cm-1": 24, "speed_km_per_s": 2.1, "lifetime_ps": 42, "percent_of_heat": 1.9}, {"branch": 2, "at": "q = (1/9, 1/9, 0)", "equivalent_wavevectors": 4, "frequency_cm-1": 21, "speed_km_per_s": 1.9, "lifetime_ps": 59, "percent_of_heat": 1.9}, {"branch": 1, "at": "q = (1/9, 0, 0)", "equivalent_wavevectors": 2, "frequency_cm-1": 16, "speed_km_per_s": 2.3, "lifetime_ps": 69, "percent_of_heat": 1.8}, {"branch": 3, "at": "q = (1/9, 1/9, 1/5)", "equivalent_wavevectors": 8, "frequency_cm-1": 53, "speed_km_per_s": 3.7, "lifetime_ps": 6.7, "percent_of_heat": 1.6}], "heat_capacity_weighted_anharmonic_linewidth_percent_of_frequency": 2.4, "cubic_forces_at_classical_thermal_displacements_percent_of_harmonic": 15, "four_phonon_percent_of_heat_carrying_phonons_scattering": 5, "tunnelling_percent_of_conductivity": 9}, "structure": {"cell": {"a": 5.242, "b": 5.485, "c": 7.507}, "sites": [["U", "4a", 0.2168, 0.1205, 0.1836], ["O", "4a", 0.0391, 0.8608, 0.0909], ["O", "4a", 0.0773, 0.6167, 0.7477], ["O", "4a", 0.0857, 0.8688, 0.426]], "relaxed_in": "r²SCAN", "starting_structure": "a measured one from the Crystallography Open Database"}, "ground_state": {"method": "r²SCAN", "program": "dft", "energy_above_hull_meV_per_atom": 22, "magnetic_order": "none"}, "notes_on_the_results": {"notes": ["The conductivity would be 4% higher without four-phonon scattering, and 1% lower in the relaxation-time approximation.", "Our own correction for the longest sound waves, which phono3py's mesh samples poorly, gives 11% of the conductivity.", "The grains' walls are taken to scatter every phonon. The conductivity in grains includes 0.32 W/(m K) of tunnelling, which was calculated again with the walls' scattering added to the modes' widths. The values by axis within one grain include tunnelling.", "Tunnelling isn't calculated again for the mean values without four-phonon scattering and with one isotope of each element, but is held at 0.32 W/(m K).", "By the fitted force constants, the lowest optical mode at Γ is 65 cm⁻¹, moving the atoms mostly along b, with 89% of its kinetic energy on U and 11% on O; and the lowest mode of the waves that double the cell, at q = (0, 0, 1/2), is 43 cm⁻¹, moving the atoms mostly along b, with 84% of its kinetic energy on U and 16% on O. A mode can be low because its atoms are heavy, so these shares needn't show which atom is held most loosely.", "A separate calculation of its harmonic spectrum, by frozen waves, found no imaginary mode at its own wavevectors.", "The remaining notes are on the crystal's structure and ground state.", "The crystal lies 22 meV per atom above another structure of this formula, one from our own calculations in space group I4/mmm."]}, "run_times": {"this_property": ["Drawing of randomly displaced supercells: 2 s on 4 vCPUs (AMD EPYC).", "r²SCAN single point, 62 runs: from 7 s (80 atoms, 3 k-points) to 44 s (80 atoms, 6 k-points) on 16 vCPUs, summing to 21 min.", "r²SCAN single point, 28 runs: from 32 s to 62 s (both of those: 48 atoms, 6 k-points) on 4 vCPUs (Intel Xeon), summing to 20 min.", "r²SCAN DFPT permittivity and Born charges with their ground state (16 atoms, 72 k-points, 288-point k-mesh for the field's response in a reduced basis): 4.6 min on 16 vCPUs (Intel Xeon).", "phono3py and FourPhonon, phonon Boltzmann transport with three-phonon scattering and randomly sampled four-phonon processes, after a fit of force constants to given forces (16 atoms, 405 three-phonon q-points): 4.5 min on 16 vCPUs (Intel Xeon).", "Together these used 9.3 vCPU-hours."]}}